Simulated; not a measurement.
{"formula": "Ca2MgAu9Zn2", "space_group": "C222", "property": "plasma frequency and Fermi velocity", "method": {"name": "r²SCAN", "program": "The DFT code and BoltzTraP2 26.3.1", "known_error": "In our tests on 28 metals, its plasma frequencies missed the measured ones by 13% in the median and were mostly too high, most of all in the magnets Fe and FeSn, at 1.7 and 2.6 times the measured."}, "notes": ["BoltzTraP2 interpolated the bands from 2547 irreducible k-points. The sums over the Fermi surface are at 300 K, without spin–orbit coupling. The plasma frequency is Drude's, unscreened. All electrons are taken to have one mean free path λ, which isn't calculated. Correlations that make electrons heavier are left out."], "values": {"plasma_frequency_eV": 4.92, "rms_fermi_velocity_1e5_m_per_s": 8.64, "resistivity_times_mean_free_path_1e-16_ohm_m2": 18.6, "lowest_plasma_frequency_eV": 4.8, "highest_plasma_frequency_eV": 5.1, "resistivity_times_mean_free_path_along_best_axis_1e-16_ohm_m2": 17.4, "resistivity_times_mean_free_path_along_worst_axis_1e-16_ohm_m2": 19.9}, "structure": {"cell": {"a": 5.348, "b": 9.933, "c": 9.945}, "sites": [["Ca", "4k", 0.25, 0.25, 0.2551], ["Mg", "2a", 0, 0, 0], ["Au", "2c", 0.5, 0, 0.5], ["Au", "4k", 0.25, 0.25, 0.5562], ["Au", "4k", 0.25, 0.25, 0.9545], ["Au", "8l", 0.2485, 0.0502, 0.7564], ["Zn", "2b", 0, 0.5, 0], ["Zn", "2d", 0, 0, 0.5]], "relaxed_in": "r²SCAN", "starting_structure": "a calculated one, made by putting other elements into a structure from the Materials Project or the Crystallography Open Database and relaxing it with the learned potential PET-OMat"}, "ground_state": {"method": "r²SCAN", "program": "dft", "energy_above_hull_meV_per_atom": 5, "magnetic_order": "none"}, "notes_on_the_results": {"notes": ["The plasma frequency is 5.10 eV along a, 4.86 along b and 4.80 along c, with a root mean square of 4.92. On their own k-mesh, these sums have 0.23 states per eV and atom at the Fermi level.", "The resistivity times λ is 17.4 × 10⁻¹⁶ Ω m² along a, 18.5 along b and 19.9 along c, with a harmonic mean of 18.6."]}, "run_times": {"this_property": ["r²SCAN single point with band energies, 13 runs (14 atoms, 180 k-points): from 25 s (bands at 65 k-points) to 1.8 min (bands at 479 k-points) on 16 vCPUs, summing to 14 min.", "BoltzTraP2, band interpolation and Boltzmann transport, 5 runs (14 atoms, 6 bands): from 6 s (65 irreducible k-points) to 33 s (2,547 irreducible k-points) on 4 vCPUs (Intel Xeon), summing to 62 s.", "Together these used 3.8 vCPU-hours."]}}